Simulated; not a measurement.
{"formula": "GdAl2", "space_group": "Fd-3m", "property": "the thermal expansion, the Grüneisen parameter, and the volume and bulk modulus when warm", "method": {"name": "quasi-harmonic phonons, starting from the crystal as relaxed in r²SCAN", "program": "The DFT code; the learned potential PET-OMat", "settings": {"functional": "PBEsol", "axes": false}, "run_in": "PBEsol", "by_quantity": ["bulk modulus: PBEsol, Reuss's bound at 300 K, on the crystal relaxed again in that", "Grüneisen parameter, linear thermal expansion: PBEsol, quasi-harmonic to first order, at 300 K, on the crystal relaxed again in that", "heat capacity: PBEsol, quasi-harmonic to first order, at constant pressure, with the electrons' part, if any, at 300 K, on the crystal relaxed again in that", "mean linear thermal expansion: PBEsol, quasi-harmonic to first order, on the crystal relaxed again in that"], "in_general": "Phonons at a few wavevectors are calculated with the crystal pulled and pushed, after relaxing it in the chosen functional. Grüneisen's relation gives the expansion, at the volume of 0 K. Further anharmonicity and magnetic disorder are left out. For 50 simple crystals at 300 K, PBEsol and r²SCAN were typically 5–10% off measurement, and one time in ten a quarter off (Adachi, 2009; Corruccini and Gniewek, 1961; others). The DFT code gives the forces and stresses. Our own scripts take the compliance and the phonons by finite differences, and sum over the modes. Learned potentials, on structures that they relaxed, usually guide the choice of wavevectors and swelling.", "caveats": ["Learned potentials only chose its wavevectors and screened its stability.", "Here the full approximation takes each frequency as a straight line in the strain. In our test on seven cubic crystals, a fifth to a third of its rise over the first-order value came from that simplification.", "This first-order formula was chosen here over the full quasi-harmonic one because it matched measured expansions better, and this crystal may have been among those compared."]}, "values": {"mean_linear_thermal_expansion_at_300_K_by_PBEsol_in_10⁻⁶/K": 11.9, "mean_linear_thermal_expansion_from_300_to_1000_K_by_PBEsol_in_10⁻⁶/K": 12.8, "mean_Grüneisen_parameter_at_300_K_by_PBEsol": 1.46, "thermal_pressure_coefficient_at_300_K_by_PBEsol_in_MPa/K": 2.82, "Reuss_bulk_modulus_at_300_K_by_PBEsol_in_GPa": "77.0 (and 80.3 at 0 K without vibrations)", "heat_capacity_at_constant_pressure_at_300_K_by_PBEsol_in_J/(K·mol_of_atoms)": 23.8, "volume_at_300_K_with_vibrations_by_PBEsol_in_Å³_per_atom": "20.27 (and 20.01 without them)", "mean_linear_thermal_expansion_at_300_K_in_the_full_quasi-harmonic_approximation_by_PBEsol_in_10⁻⁶/K": 12.5, "share_of_the_positive_part_of_the_expansion_at_300_K_that_modes_with_a_negative_Grüneisen_parameter_cancel_by_PBEsol_in_%": 0}, "structure": {"origin_choice": 2, "cell": {"a": 7.889}, "sites": [["Gd", "8a", 0.125, 0.125, 0.125], ["Al", "16d", 0.5, 0.5, 0.5]], "relaxed_in": "r²SCAN", "starting_structure": "a calculated one from the Materials Project"}, "notes_on_the_results": {"notes": ["Thermal expansion, quasi-harmonic to first order, in the DFT code with PBEsol, after relaxing the crystal again in that method, to 20.01 Å³ per atom. Its largest moment there is 7.16 μB, where r²SCAN gave 7.34. The phonons are frozen waves at 2 special wavevectors, in supercells of up to 12 atoms, with the crystal pulled and pushed by up to 0.8%. The wavevectors were chosen by the learned potential PET-OMat, which gives 12.8 × 10⁻⁶/K for the mean coefficient, on a structure that the potential relaxed and DFT didn't. In our tests such a set typically missed a denser one's mean coefficient by 1%, and one time in ten by 4%.", "At 300 K the mean linear coefficient is 11.9 × 10⁻⁶/K. The mean coefficient is 6.9 at 100 K, 10.7 at 200 K, 12.4 at 400 K, 12.6 at 500 K, 12.9 at 700 K, 13.1 at 1000 K and 13.3 at 1300 K, and averages 12.8 from 300 to 1000 K. The modes and the stiffness are kept as at 0 K, so a real crystal's coefficient usually rises further when hot.", "At 300 K the coefficient is the mean Grüneisen parameter, 1.46, times the heat capacity, 1.93 J/(K cm³), over three times the bulk modulus, 78.8 GPa by Reuss's bound, all at the volume that zero-point motion gives at 0 K. The first two multiply to the thermal pressure coefficient, by which the pressure rises at fixed volume: 2.82 MPa/K. The full quasi-harmonic approximation, which lets the crystal soften as it swells, gives 12.5 × 10⁻⁶/K, which is no surer. Here the full approximation takes each frequency as a straight line in the strain. In our test on seven cubic crystals, a fifth to a third of its rise over the first-order value came from that simplification.", "The lowest third of the modes, at 98 cm⁻¹ on average and with 96% of their kinetic energy on Gd, have a Grüneisen parameter of 1.26, and add 3.6 × 10⁻⁶/K to the mean coefficient. For the middle third (203 cm⁻¹, 97% on Al) those are 1.51 and 4.0, and for the highest (277 cm⁻¹, 99% on Al) 1.66 and 4.2. In our test, a finer set of wavevectors typically moved such a parameter by under 0.1, but by up to 0.4, and a frequency by up to 6%. The electrons add 0.1 × 10⁻⁶/K to the mean coefficient. No mode at these wavevectors has a negative Grüneisen parameter.", "Zero-point motion changes the static crystal's volume by +0.56%, and warming to 300 K by a further +0.71%, which makes 20.27 Å³ per atom. That takes the bulk modulus from the static crystal's 80.3 GPa to 77.0. The heat capacity at 300 K is 23.4 J/(K·mol of atoms) at constant volume, and 23.8 at constant pressure. Of each, 0.4 is the electrons'.", "The calculated modes' frequencies follow, in cm⁻¹ at the volume of 0 K, with each one's Grüneisen parameter under an even pressure in brackets. At L, which stands for 50.0% of the zone: 2 × 84 (1.49), 2 × 102 (0.96), 104 (1.25), 110 (1.32), 2 × 168 (1.52), 188 (1.27), 2 × 225 (1.58), 2 × 226 (1.60), 229 (1.73), 2 × 278 (1.72), 291 (1.57), 363 (1.73). At X, which stands for 50.0% of the zone: 2 × 87 (1.70), 2 × 104 (1.21), 2 × 105 (0.93), 2 × 172 (1.40), 2 × 222 (1.47), 2 × 227 (1.74), 2 × 234 (1.68), 2 × 259 (1.52), 2 × 335 (1.68).", "In DFT the crystal is stable at the wavevectors that were calculated, near the volume that zero-point motion gives it, and hasn't been tested elsewhere. The electrons are smeared by 0.25 eV, which can hide an instability that comes from states near the Fermi level. The crystal is stable throughout the zone in the learned potential PET-OMat, on a structure that the potential relaxed and DFT didn't. Left out are defects, melting and other changes of phase, and any anharmonicity beyond the modes' shift with strain. The spins keep their order at 0 K, so what its loss does to the volume, which makes Invar and other magnets shrink, is left out too."], "on_the_method": {"caveats": ["The wavevectors were chosen by the learned potential PET-OMat, which gives 12.8 × 10⁻⁶/K for the mean coefficient, on a structure that the potential relaxed and DFT didn't. In our tests such a set typically missed a denser one's mean coefficient by 1%, and one time in ten by 4%.", "For the middle third (203 cm⁻¹, 97% on Al) those are 1.51 and 4.0, and for the highest (277 cm⁻¹, 99% on Al) 1.66 and 4.2. In our test, a finer set of wavevectors typically moved such a parameter by under 0.1, but by up to 0.4, and a frequency by up to 6%."]}}, "run_times": {"this_calculation": ["PBEsol single point, 8 runs (6 atoms, spin-polarised): from 5 s (4×4×4 k-mesh) to 10 s (9×9×9 k-mesh) on 4 vCPUs (AMD EPYC), summing to 57 s.", "PBEsol single point, 10 runs (12 atoms, 108 k-points, spin-polarised): 10 to 31 s each on 16 vCPUs, summing to 2.3 min.", "PBEsol relaxation (6 atoms, 7×7×7 k-mesh, spin-polarised, 5 steps): 7 s on 4 vCPUs (AMD EPYC).", "The learned potential PET-OMat, relaxation, and quasi-harmonic phonons in supercells (6-atom unit cell): 39 s on 4 vCPUs (Intel Xeon).", "Together these used 44 vCPU-minutes."]}}